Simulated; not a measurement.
{"formula": "BiTeO4F", "space_group": "C2/m", "property": "spin–orbit splittings at the band edges", "method": {"name": "r²SCAN with spin–orbit coupling", "program": "dft", "known_error": "In our tests on 11 semiconductors with no atom heavier than tellurium, r²SCAN's split-off energies were typically 5% under the measured ones (in Carrier and Wei, arXiv:cond-mat/0403409), while its gaps are usually too narrow, and its spin splittings have had only one test against measurement (Sakano et al., arXiv:1205.3005)."}, "notes": ["The bands, and so the gap, were made self-consistent with spin–orbit coupling, with no atom moved.", "The crystal has an inversion, which with time reversal keeps every level twofold, so no band's spins are split.", "Coordinates of k are in the reciprocal axes of the conventional cell.", "The remaining notes are on the crystal's structure and ground state.", "With spin–orbit coupling a gap in r²SCAN is usually too narrow, so it needn't be nearer the real one than the gap without."], "values": {"r²SCAN_gap_without_the_coupling_eV": 2.77, "r²SCAN_gap_with_the_coupling_eV": 2.56, "valence_top_at": "near k = (0.01, 0.48, 0.49)", "conduction_bottom_at": "near k = (0, 0.5, 0.5)", "valence_spin_splitting_meV": 0, "valence_spin_splitting_coefficient_α_eV_Å": 0, "conduction_spin_splitting_meV": 0, "conduction_spin_splitting_coefficient_α_eV_Å": 0}, "structure": {"cell": {"a": 9.622, "b": 7.41, "c": 7.114, "beta": 106.3}, "sites": [["Bi", "4i", 0.2, 0, 0.1308], ["Te", "4i", 0.3516, 0, 0.7062], ["O", "4i", 0.2223, 0, 0.4648], ["O", "4i", 0.4599, 0, 0.2865], ["O", "8j", 0.1889, 0.3136, 0.1485], ["F", "4i", 0.0209, 0, 0.8316]], "relaxed_in": "r²SCAN", "starting_structure": "a calculated one from the Alexandria database"}, "ground_state": {"method": "r²SCAN", "program": "dft", "energy_above_hull_meV_per_atom": 138, "magnetic_order": "none"}, "notes_on_the_results": {"notes": ["Without the coupling, neither edge is a threefold level that lies clear of the other bands, so no split-off energy is given.", "The remaining notes are on the crystal's structure and ground state.", "Without spin–orbit coupling, a wide gap in r²SCAN of an oxide of Bi is typically within about 10% of the measured edge of absorption."]}, "run_times": {"this_property": ["r²SCAN+SOC single point with band energies (14 atoms, 45 k-points, with a search for the band edges over many further k-points): 16 s on 16 vCPUs (AMD EPYC)."]}}